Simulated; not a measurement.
{"reaction": "[VO₂(OH)₂]⁻ + C₆H₈O₇ ⇌ [VO(C₆H₅O₇)(OH)(H₂O)]⁻ + H₂O", "what": "Exchange of hydroxide, oxide or water for C₆H₈O₇, to give V(V) with 1 × citrate, at a net charge of −1", "ligand": {"name": "citrate", "as_a_neutral_molecule": "C₆H₈O₇", "SMILES_without_its_movable_protons,_and_with_its_donors_numbered": "[O-:1]C(CC([O-:4])=[O:5])(CC([O-:6])=[O:7])C([O-:2])=[O:3]"}, "about": "An equilibrium in water at 25 °C and infinite dilution, of the sort that decides what wet etches, cleans and polishes dissolve and keep in solution. A complex here has one central atom, and is given in its lowest form found, with whatever number of bound waters that has. Ions and ligands are crossed to fill series, so many of these species would really precipitate, polymerise or react further, or form too slowly to be seen, and none of that is considered.", "series": ["Exchange of hydroxide, oxide or water for C₆H₈O₇, to give M(V) with 1 × citrate, at a net charge of −1", "Exchange of hydroxide, oxide or water for L, with a charge of 0, to give V(V) with 1 × L, at a net charge of −1", "Exchange of hydroxide, oxide or water for C₆H₈O₇, to give V(V) with n × citrate, at a net charge of −1", "Exchange of hydroxide, oxide or water for C₆H₈O₇, to give V(V) with 1 × citrate, at a net charge of q"], "method": {"solvent": "There are two models of the water, both inside a continuum. The fuller one gives each solute 12 explicit outer waters, beyond any that are bound to its centre. The other has no outer waters. The continuum has no hydrogen bonds, and hydrates small or highly charged ions too weakly, so without outer waters a reaction that neutralises charge is often too favourable by many powers of ten.", "structures": "The learned potential OrbMol-v2, with a cheap continuum and corrections from DFT, searched the number of bound waters, the donors, the protons' places, the shape and the conformation. The lowest forms were then relaxed in B3LYP-D4 by PySCF, in C-PCM water with SMD's radii, with def2-SVP on H to F, def2-TZVP on heavier atoms (less the main groups' f functions), and diffuse functions on N, chalcogens and halogens. They were ranked by their free energy in ωB97M-V, the main method, less 8 kJ/mol for each bound water, which is our estimate of its gain from outer waters. The lowest was given outer waters, as were any close second and any likely form with one or two more bound waters, which may last only among outer ones. The lowest of those was then taken, by that method and the potential's vibrations, or by DFT's own where those were in doubt. It's used in every method. The model with no outer waters uses the form from which that cluster was begun, which needn't be its own lowest. Except under its clusters, a species is described below as it is with no outer waters.", "outer_waters": "The learned potential searched about 250 arrangements of the outer waters on that form, and B3LYP-D4 relaxed the whole of the likeliest cluster in which the solute keeps its protons and ligands. Its vibrations are from one-sided differences of DFT's forces, less the potential's estimate of their anharmonic error. A solute X has the chemical potential of X(H₂O)₁₂, less that of (H₂O)₁₂ at a twelfth of the liquid's concentration. One minimum so stands for the liquid's many arrangements. Bound waters may come off as it relaxes, which leaves more than 12 outer ones, and those further ones are subtracted at water's own chemical potential. The solute's conformation isn't searched again among the waters, so it may keep an inner hydrogen bond that they would really open. A free ligand, or an ion with only water's ligands, usually has the mean of two or three independent searches. Any CCSD(T) value with outer waters is ωB97M-V's, plus what CCSD(T) changes in the reaction without them, in which each proton is for this counted as H₃O⁺ less H₂O. There is none if a species has another form among the waters.", "free_energies": "All methods share the terms for nuclear motion: a rigid rotor with B3LYP-D4's unscaled harmonic vibrations, from differences of its forces, with Grimme's free-rotor entropy for modes under about 100 cm⁻¹. Small imaginary wavenumbers, which waters' nearly free turns often give, count as real. The terms include the spin's multiplicity and the symmetry number, which for a complex and its clusters is that of its donors on the nearest ideal polyhedron, halved if it's chiral and its ligand isn't. A linear complex has the whole molecule's, if that is larger. Other forms, conformers and orbital degeneracy aren't counted. Solutes are at 1 mol/L, and water is the pure liquid.", "stand_ins": "So it searched again, with a closed-shell element standing in for the centre, for the forms and outer waters of [VO₂(OH)₂]⁻, and for the forms and outer waters of [VO(C₆H₅O₇)(OH)(H₂O)]⁻. DFT relaxed both results with the real element, and the second was taken if it was clearly lower or a new form.", "open_forms": "Where one of the free ligand's lowest forms was closed by a hydrogen bond from an acidic OH, its open conformers were searched too, and the lowest was also given outer waters, unless it lay far higher.", "energies": "Final energies are single points by PySCF, in the def2-TZVPD basis with density fitting, in SMD's continuum of water at 25 °C, with SMD18's radii for Br and I and at least 2 Å for each metal. Elements past Kr have def2's scalar-relativistic core potentials, and there is no other relativity, no spin–orbit coupling and no counterpoise correction. The second continuum is C-PCM, with 1.2 times the van der Waals radii (1.32 Å for H, and at least 2.4 Å for metals) and no surface tensions. The values in a vacuum are on the same structures. There most ions with two or more negative charges don't bind their last electrons, which only the basis holds in.", "water": "With outer waters, a water molecule's chemical potential is the step from (H₂O)₁₂ to (H₂O)₁₃, by the means of about 16 searches of each. Without them, it's that of one molecule in the continuum, at 55.34 mol/L.", "properties": "Charges, spins and Wiberg's bond orders are of ωB97M-V's orbitals in SMD, in intrinsic atomic orbitals that are built on the free atoms' Hartree–Fock orbitals. The frontier levels are that calculation's too, where the lowest empty one is often a diffuse state, and the dipole is about the centre of mass.", "tests": "Of 464 species that were searched again with twice the starts, 13 came out over 14 kJ/mol lower with outer waters, which is 2.5 powers of ten in a constant, and 13 as much higher. The largest fall was 25 kJ/mol. Of 925 searches of outer waters on ions that had several, 1 ended over 25 kJ/mol above their middle one, or the lower of two. Such a stray is left out, but wouldn't be noticed in a complex with a ligand, which nearly always has only one. In 189 reactions with no outer waters, ωB97M-V/def2-QZVPPD was 2.9 kJ/mol from the main method on average (4.2% of their free energies' mean size). In 189 reactions with no outer waters, ωB97M-V by Psi4 was 0.9 kJ/mol from the main method on average (1.3% of their free energies' mean size).", "runs": "The runs below include those on rival forms, whose warnings needn't apply to the forms that are used."}, "results": [{"model": "with 12 outer waters", "equation": "[VO₂(OH)₂]⁻ + C₆H₈O₇ ⇌ [VO(C₆H₅O₇)(OH)(H₂O)]⁻ + H₂O", "known_error": "We found too few measured constants of this sort to check it. As a rough guide, this is the check of our binding constants. Against 553 binding constants that were measured, or follow from measured constants, ωB97M-V's values with 12 outer waters were 2.5 powers of ten off on average (50% of their mean size), with a mean error of +1.8.", "scatter": "Independent searches of one solute's outer waters scatter by about 6 kJ/mol, which here is a standard deviation of about 1.3 in the value.", "log₁₀ K of exchange": {"ωB97M-V": 1.4, "PBE0-D3(BJ)": 0.4, "r²SCAN-D4": 1.0}, "agreement": "The 3 methods agree in sign, and span 1.0, or 71% of ωB97M-V's value. They share the structures and the model of the water, whose errors aren't in that spread."}, {"model": "with no outer waters", "equation": "[VO₂(OH)₂]⁻ + C₆H₈O₇ ⇌ [VO(C₆H₅O₇)(OH)(H₂O)]⁻ + H₂O", "known_error": "We found too few measured constants of this sort to check it. As a rough guide, this is the check of our binding constants. Against 553 binding constants that were measured, or follow from measured constants, ωB97M-V's values with no outer waters were 9.3 powers of ten off on average (185% of their mean size), with a mean error of +9.3.", "log₁₀ K of exchange": {"ωB97M-V": 2.7, "PBE0-D3(BJ)": 3.7, "r²SCAN-D4": 5.9, "LC-ωPBE-D3(BJ)": 3.7}, "agreement": "The 4 methods agree in sign, and span 3.2, or 119% of ωB97M-V's value. They share the structures and the model of the water, whose errors aren't in that spread.", "in_another_continuum": {"ωB97M-V in C-PCM": 4.7}}], "free_energy's_parts_kJ_per_mol": {"ωB97M-V energy in a vacuum": -126.8, "ωB97M-V SMD solvation": 85.6, "B3LYP-D4 nuclear motion, with spin and symmetry": 25.6, "total with no outer waters": -15.7, "ωB97M-V change to the model with outer waters": 7.5, "total with 12 outer waters": -8.2}, "species": [{"species": "[VO₂(OH)₂]⁻", "spin": "singlet", "coordination_number": 4, "shape": "tetrahedral", "bonds_to_the_centre": [{"donor": "O", "B3LYP-D4_lengths_Å": [1.628, 1.633], "ωB97M-V_bond_orders": [1.69, 1.68]}, {"donor": "OH", "B3LYP-D4_lengths_Å": [1.829, 1.829], "ωB97M-V_bond_orders": [0.76, 0.76]}], "ωB97M-V_charges_e": {"V": 1.43, "OH, on average": -0.47, "O, on average": -0.75}, "most_positive_proton": {"on": "O", "ωB97M-V_charge_e": 0.404, "B3LYP-D4_bond_length_Å": 0.971}, "ωB97M-V_levels_eV": {"highest filled": -10.254, "lowest empty": 0.835}, "ωB97M-V_dipole_D": 5.62, "ωB97M-V_SMD_solvation_energy_kJ_per_mol": -290.9, "B3LYP-D4_zero_point_energy_kJ_per_mol": 84.0, "symmetry_number": 2, "searched": {"relaxations by the learned potential": 528, "constitutions ranked by DFT": 24, "forms that DFT began to relax": 11}, "its_clusters_with_outer_waters": [{"hydrogen_bonds_given_to_the_outer_waters": 2, "hydrogen_bonds_taken_from_them": 6, "ωB97M-V_charge_on_them_e": -0.19, "B3LYP-D4_bonds_to_the_centre_Å": {"O": [1.629, 1.656], "OH": [1.798, 1.811]}, "ωB97M-V_chemical_potential_less_that_with_no_outer_waters_kJ_per_mol": 3.6}, {"hydrogen_bonds_given_to_the_outer_waters": 2, "hydrogen_bonds_taken_from_them": 6, "ωB97M-V_charge_on_them_e": -0.18, "B3LYP-D4_bonds_to_the_centre_Å": {"O": [1.641, 1.649], "OH": [1.788, 1.813]}, "ωB97M-V_chemical_potential_less_that_with_no_outer_waters_kJ_per_mol": 5.6}, {"hydrogen_bonds_given_to_the_outer_waters": 2, "hydrogen_bonds_taken_from_them": 7, "ωB97M-V_charge_on_them_e": -0.22, "B3LYP-D4_bonds_to_the_centre_Å": {"O": [1.627, 1.655], "OH": [1.791, 1.824]}, "ωB97M-V_chemical_potential_less_that_with_no_outer_waters_kJ_per_mol": 5.6}]}, {"species": "C₆H₈O₇", "spin": "singlet", "the_ligands'_movable_protons_are_on": {"alcohol O": 1, "carboxyl O (like atom 4)": 2, "carboxyl O (like atom 2)": 1}, "most_positive_proton": {"on": "O", "ωB97M-V_charge_e": 0.437, "B3LYP-D4_bond_length_Å": 0.977}, "ωB97M-V_most_negative_donor's_charge_e": -0.63, "ωB97M-V_levels_eV": {"highest filled": -10.718, "lowest empty": 0.805}, "ωB97M-V_dipole_D": 6.27, "ωB97M-V_SMD_solvation_energy_kJ_per_mol": -93.7, "B3LYP-D4_zero_point_energy_kJ_per_mol": 398.0, "symmetry_number": 1, "searched": {"relaxations by the learned potential": 528, "constitutions ranked by DFT": 5, "forms that DFT began to relax": 12}, "other_forms": [{"form": "C₆H₈O₇", "spin": "singlet", "the_ligands'_movable_protons_are_on": {"alcohol O": 1, "carboxyl O (like atom 4)": 2, "carboxyl O (like atom 2)": 1}, "conformation": "closed by a hydrogen bond from an acidic OH to another of its oxygens", "free_energy_above_it_with_no_outer_waters_kJ_per_mol": {"ωB97M-V": 4.2, "PBE0-D3(BJ)": 1.1, "r²SCAN-D4": 2.1, "LC-ωPBE-D3(BJ)": 2.2}}], "forms_compared_with_outer_waters": {"about": "Each is from its own search, and as DFT left it. Their free energies are by ωB97M-V and the learned potential's vibrations, and are unsure by about 10 kJ/mol. ", "forms": [{"form": "C₆H₈O₇", "spin": "singlet", "the_ligands'_movable_protons_are_on": {"alcohol O": 1, "carboxyl O (like atom 4)": 2, "carboxyl O (like atom 2)": 1}, "free_energy_kJ_per_mol": 0}, {"form": "C₆H₈O₇", "spin": "singlet", "the_ligands'_movable_protons_are_on": {"alcohol O": 1, "carboxyl O (like atom 4)": 2, "carboxyl O (like atom 2)": 1}, "conformation": "closed by a hydrogen bond from an acidic OH to another of its oxygens", "free_energy_kJ_per_mol": 3}]}, "its_clusters_with_outer_waters": [{"hydrogen_bonds_given_to_the_outer_waters": 3, "hydrogen_bonds_taken_from_them": 6, "ωB97M-V_charge_on_them_e": 0.13, "ωB97M-V_chemical_potential_less_that_with_no_outer_waters_kJ_per_mol": -11.0}, {"hydrogen_bonds_given_to_the_outer_waters": 3, "hydrogen_bonds_taken_from_them": 5, "ωB97M-V_charge_on_them_e": 0.15, "ωB97M-V_chemical_potential_less_that_with_no_outer_waters_kJ_per_mol": -15.3}, {"hydrogen_bonds_given_to_the_outer_waters": 3, "hydrogen_bonds_taken_from_them": 6, "ωB97M-V_charge_on_them_e": 0.14, "ωB97M-V_chemical_potential_less_that_with_no_outer_waters_kJ_per_mol": -0.6}]}, {"species": "[VO(C₆H₅O₇)(OH)(H₂O)]⁻", "spin": "singlet", "coordination_number": 6, "shape": "distorted octahedral", "opposite_each_other": ["H₂O and alcohol O of C₆H₅O₇", "O and carboxyl O (like atom 2) of C₆H₅O₇", "OH and carboxyl O (like atom 4) of C₆H₅O₇"], "bonds_to_the_centre": [{"donor": "alcohol O of C₆H₅O₇", "B3LYP-D4_lengths_Å": [1.799], "ωB97M-V_bond_orders": [0.91]}, {"donor": "carboxyl O (like atom 4) of C₆H₅O₇", "B3LYP-D4_lengths_Å": [1.982], "ωB97M-V_bond_orders": [0.45]}, {"donor": "carboxyl O (like atom 2) of C₆H₅O₇", "B3LYP-D4_lengths_Å": [2.287], "ωB97M-V_bond_orders": [0.17]}, {"donor": "O", "B3LYP-D4_lengths_Å": [1.583], "ωB97M-V_bond_orders": [2.06]}, {"donor": "OH", "B3LYP-D4_lengths_Å": [1.814], "ωB97M-V_bond_orders": [0.91]}, {"donor": "H₂O", "B3LYP-D4_lengths_Å": [2.108], "ωB97M-V_bond_orders": [0.3]}], "ωB97M-V_charges_e": {"V": 1.46, "C₆H₅O₇": -1.85, "H₂O": 0.19, "O": -0.45, "OH": -0.35}, "the_ligands'_movable_protons_are_on": {"carboxyl O (like atom 4)": 1}, "most_positive_proton": {"on": "O", "ωB97M-V_charge_e": 0.445, "B3LYP-D4_bond_length_Å": 0.972}, "ωB97M-V_levels_eV": {"highest filled": -9.996, "lowest empty": -0.725}, "ωB97M-V_dipole_D": 9.2, "ωB97M-V_SMD_solvation_energy_kJ_per_mol": -268.2, "B3LYP-D4_zero_point_energy_kJ_per_mol": 423.0, "symmetry_number": 0.5, "searched": {"relaxations by the learned potential": 616, "constitutions ranked by DFT": 64, "forms that DFT began to relax": 18}, "other_forms": [{"form": "[VO₂(C₆H₆O₇)(H₂O)]⁻", "spin": "singlet", "shape": "trigonal bipyramidal", "donors": {"alcohol O of C₆H₆O₇": 1, "carboxyl O (like atom 2) of C₆H₆O₇": 1, "H₂O": 1, "O": 2}, "the_ligands'_movable_protons_are_on": {"carboxyl O (like atom 4)": 2}, "free_energy_above_it_with_no_outer_waters_kJ_per_mol": {"ωB97M-V": -2.3, "PBE0-D3(BJ)": -4.5, "r²SCAN-D4": 7.4, "LC-ωPBE-D3(BJ)": -6.0}}, {"form": "[VO(C₆H₆O₇)(OH)₂]⁻", "spin": "singlet", "shape": "trigonal bipyramidal", "donors": {"alcohol O of C₆H₆O₇": 1, "carboxyl O (like atom 2) of C₆H₆O₇": 1, "OH": 2, "O": 1}, "the_ligands'_movable_protons_are_on": {"carboxyl O (like atom 4)": 2}, "free_energy_above_it_with_no_outer_waters_kJ_per_mol": {"ωB97M-V": 3.5, "PBE0-D3(BJ)": 1.4, "r²SCAN-D4": 8.1, "LC-ωPBE-D3(BJ)": 4.0}}], "B3LYP-D4_harmonic_wavenumbers_cm⁻¹": "58 61 76 104 115 137 156 165 179 213 221 226 240 250 273 290 306 320 348 372 385 400 425 485 503 513 551 567 621 634 645 689 701 722 761 768 824 861 903 924 950 966 1030 1046 1069 1107 1151 1213 1277 1315 1326 1339 1356 1394 1413 1442 1514 1557 1613 1649 1737 2602 3060 3063 3130 3147 3723 3741 3804", "B3LYP-D4_atoms_Å": "V 0.000 0.000 0.000; O 1.629 0.046 -0.763; C 1.794 0.628 -2.045; C 1.809 2.157 -1.862; C 0.631 2.738 -1.090; O -0.106 1.944 -0.374; O 0.412 3.951 -1.137; C 3.133 0.096 -2.596; C 3.732 0.776 -3.819; O 4.913 1.096 -3.857; O 2.952 0.971 -4.864; C 0.561 0.230 -2.901; O -0.464 -0.080 -2.238; O 0.630 0.273 -4.154; H 2.720 2.428 -1.303; H 1.860 2.668 -2.835; H 3.872 0.173 -1.790; H 3.013 -0.972 -2.843; O -2.057 0.433 0.163; O 0.369 0.019 1.540; O -0.518 -1.733 -0.139; H 1.986 0.680 -4.662; H -2.278 1.309 -0.198; H -2.656 -0.207 -0.258; H -0.772 -1.962 -1.050", "forms_compared_with_outer_waters": {"about": "Each is from its own search, and as DFT left it. Their free energies are by ωB97M-V and the learned potential's vibrations, and are unsure by about 10 kJ/mol. ", "forms": [{"form": "[VO(C₆H₅O₇)(OH)(H₂O)]⁻", "spin": "singlet", "shape": "octahedral", "donors": {"alcohol O of C₆H₅O₇": 1, "carboxyl O (like atom 4) of C₆H₅O₇": 1, "carboxyl O (like atom 2) of C₆H₅O₇": 1, "H₂O": 1, "O": 1, "OH": 1}, "the_ligands'_movable_protons_are_on": {"carboxyl O (like atom 4)": 1}, "free_energy_kJ_per_mol": 0}, {"form": "[VO₂(C₆H₆O₇)(H₂O)]⁻", "spin": "singlet", "shape": "square pyramidal", "donors": {"alcohol O of C₆H₆O₇": 1, "carboxyl O (like atom 2) of C₆H₆O₇": 1, "H₂O": 1, "O": 2}, "the_ligands'_movable_protons_are_on": {"carboxyl O (like atom 4)": 2}, "free_energy_kJ_per_mol": 3}]}, "its_clusters_with_outer_waters": [{"hydrogen_bonds_given_to_the_outer_waters": 3, "hydrogen_bonds_taken_from_them": 7, "ωB97M-V_charge_on_them_e": -0.15, "B3LYP-D4_bonds_to_the_centre_Å": {"alcohol O of C₆H₅O₇": [1.816], "carboxyl O (like atom 4) of C₆H₅O₇": [1.994], "carboxyl O (like atom 2) of C₆H₅O₇": [2.319], "O": [1.581], "OH": [1.8], "H₂O": [2.059]}, "ωB97M-V_chemical_potential_less_that_with_no_outer_waters_kJ_per_mol": -5.6}], "the_first_cluster's_B3LYP-D4_atoms_Å": "V 0.000 0.000 0.000; O 1.626 -0.063 -0.807; C 1.889 0.694 -1.972; C 2.052 2.177 -1.572; C 0.861 2.738 -0.812; O 0.262 1.977 0.036; O 0.493 3.913 -0.985; C 3.173 0.112 -2.594; C 3.838 0.891 -3.717; O 5.035 1.162 -3.695; O 3.104 1.237 -4.752; C 0.631 0.587 -2.868; O -0.446 0.488 -2.223; O 0.718 0.641 -4.121; H 2.928 2.254 -0.907; H 2.239 2.800 -2.456; H 3.907 0.005 -1.787; H 2.947 -0.894 -2.983; O -1.927 0.696 0.201; O 0.370 -0.294 1.509; O -0.717 -1.590 -0.446; H 2.124 0.981 -4.604; H -2.025 1.661 -0.042; H -2.618 0.203 -0.338; H -1.126 -1.732 -1.339; O -2.350 3.249 -0.636; H -1.455 3.632 -0.743; H -2.595 2.899 -1.523; O -3.348 0.916 -5.498; H -3.239 1.262 -4.578; H -4.249 0.560 -5.528; O -1.375 -0.996 -5.084; H -0.628 -0.408 -4.838; H -2.106 -0.372 -5.307; O 6.653 0.601 -1.488; H 6.088 0.796 -2.268; H 7.529 0.938 -1.730; O -1.791 -1.599 3.878; H -2.170 -0.753 3.561; H -1.738 -2.155 3.068; O -3.296 3.562 2.039; H -3.186 2.658 2.395; H -3.029 3.480 1.102; O -2.837 1.698 -2.907; H -3.402 1.064 -2.416; H -1.942 1.299 -2.794; O -3.725 -0.454 -1.342; H -4.519 -0.861 -0.964; H -3.262 -1.156 -1.866; O -2.956 0.779 2.789; H -2.584 0.671 1.884; H -3.877 0.485 2.710; O -2.091 -2.112 -2.735; H -2.280 -3.049 -2.892; H -1.826 -1.727 -3.618; O -1.641 -3.183 1.568; H -2.524 -3.481 1.303; H -1.329 -2.620 0.817; O 1.561 5.460 -3.025; H 1.056 6.286 -3.007; H 1.183 4.920 -2.292"}], "run_times": ["a search by a learned potential (OrbMol-v2, with a cheap continuum), with single points by B3LYP-D4 in C-PCM water in PySCF, 2 runs (3 to 13 atoms): 18 to 84 s each on 8 vCPUs (AMD EPYC).", "relaxation of the likeliest forms by B3LYP-D4 in C-PCM water, in PySCF, 4 runs (3 to 10 atoms): 17 to 117 s each on 4 vCPUs (AMD EPYC, Intel Xeon).", "a search by a learned potential (OrbMol-v2, with a cheap continuum), with single points and forces by B3LYP-D4 in C-PCM water in PySCF (16 atoms): 152 s on 8 vCPUs (AMD EPYC).", "a search by a learned potential (OrbMol-v2, with a cheap continuum and a closed-shell stand-in for the centre), with single points by B3LYP-D4 in C-PCM water in PySCF (13 atoms): 62 s on 8 vCPUs (AMD EPYC).", "a search by a learned potential (OrbMol-v2, with a cheap continuum and a closed-shell stand-in for the centre), with single points and forces by B3LYP-D4 in C-PCM water in PySCF (16 atoms): 234 s on 8 vCPUs (Intel Xeon).", "vibrations by B3LYP-D4 in C-PCM water, in PySCF, 2 runs (3 to 7 atoms): 5 to 85 s each on 4 vCPUs (AMD EPYC).", "def2-TZVPD single points in PySCF, in four functionals in SMD water, and in ωB97M-V also in C-PCM and a vacuum, 10 runs (3 to 21 atoms): 11 to 1,113 s each on 4 vCPUs (AMD EPYC, Intel Xeon).", "a search for forms with more bound waters by a learned potential (OrbMol-v2, with a cheap continuum), with single points by B3LYP-D4 in C-PCM water in PySCF, 2 runs (13 to 31 atoms): 42 to 207 s each on 8 vCPUs (Intel Xeon).", "a search of outer waters by a learned potential (OrbMol-v2, with a cheap continuum), 12 runs (43 to 64 atoms): 366 to 1,849 s each on 32 vCPUs (AMD EPYC, Intel Xeon).", "relaxation with outer waters by B3LYP-D4 in C-PCM water, in PySCF, 12 runs (43 to 57 atoms): 383 to 1,266 s each on 16 vCPUs (AMD EPYC, Intel Xeon).", "a search of outer waters by a learned potential (OrbMol-v2, with a cheap continuum), with a closed-shell stand-in for the centre, 6 runs (43 to 64 atoms): 455 to 1,935 s each on 32 vCPUs (AMD EPYC, Intel Xeon).", "vibrations with outer waters by B3LYP-D4 in C-PCM water, in PySCF, 16 runs (43 to 61 atoms): 1,590 to 5,368 s each on 32 vCPUs (AMD EPYC, Intel Xeon).", "def2-TZVPD single points in PySCF, in three functionals in SMD water, 3 runs (43 atoms): 637 to 797 s each on 16 vCPUs (AMD EPYC).", "a search by a learned potential (OrbMol-v2, with a cheap continuum), with single points by B3LYP-D4 in C-PCM water in PySCF (21 atoms): 308 s on 16 vCPUs (AMD EPYC).", "relaxation of the likeliest forms by B3LYP-D4 in C-PCM water, in PySCF, 2 runs (21 atoms): 449 to 549 s each on 8 vCPUs (AMD EPYC).", "a search by a learned potential (OrbMol-v2, with a cheap continuum), with single points and forces by B3LYP-D4 in C-PCM water in PySCF, 2 runs (21 to 31 atoms): 368 to 1,779 s each on 16 vCPUs (AMD EPYC).", "vibrations by B3LYP-D4 in C-PCM water, in PySCF, 5 runs (21 to 25 atoms): 385 to 1,431 s each on 16 vCPUs (AMD EPYC).", "def2-TZVPD single points in PySCF, in three functionals in SMD water, 8 runs (57 to 61 atoms): 830 to 2,157 s each on 32 vCPUs (AMD EPYC, Intel Xeon).", "relaxation of the likeliest forms by B3LYP-D4 in C-PCM water, in PySCF, 2 runs (28 atoms): 1,100 to 1,317 s each on 16 vCPUs (AMD EPYC).", "a search by a learned potential (OrbMol-v2, with a cheap continuum and a closed-shell stand-in for the centre), with single points and forces by B3LYP-D4 in C-PCM water in PySCF (31 atoms): 1,260 s on 16 vCPUs (AMD EPYC).", "def2-TZVPD single points in PySCF, in four functionals in SMD water, and in ωB97M-V also in C-PCM and a vacuum, 8 runs (22 to 25 atoms): 1,082 to 1,670 s each on 8 vCPUs (AMD EPYC, Intel Xeon).", "relaxation with outer waters by B3LYP-D4 in C-PCM water, in PySCF, 6 runs (61 to 64 atoms): 1,121 to 2,769 s each on 32 vCPUs (AMD EPYC, Intel Xeon).", "def2-TZVPD single points in PySCF, in three functionals in SMD water (64 atoms): 1,669 s on 60 vCPUs (Intel Xeon)."]}